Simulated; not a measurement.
{"formula": "RbPdRu2O8", "space_group": "C2/m", "property": "Bader charges", "method": {"name": "r²SCAN, with Bader's analysis of the density", "program": "our DFT code", "known_error": "In our tests on over 100 crystals, our DFT code's and VASP's mean charges of an element differed by 0.01 e in the median, and by about 0.3 e at most, in perchlorates, where our DFT code's match a calculation with all the electrons."}, "notes": ["A Bader charge is not an oxidation state: in a salt it's usually smaller, and in an alloy it also counts how the atoms share the space.", "Our own script averages the atoms' charges, and gives any maximum of the density on a bond between two like atoms of a non-metal or metalloid to those atoms.", "The remaining notes are on the crystal's structure and ground state.", "r²SCAN can choose the wrong magnetic order, or give one to a crystal that really has none."], "caution": "The crystal's structure or ground state is in some doubt; see the notes after the results.", "structure": {"cell": {"a": 8.166, "b": 5.922, "c": 8.052, "beta": 101.93}, "sites": [["Rb", "2a", 0, 0, 0], ["Pd", "2c", 0, 0, 0.5], ["Ru", "4i", 0.407, 0, 0.7093], ["O", "4i", 0.2481, 0, 0.5183], ["O", "4i", 0.3209, 0, 0.8876], ["O", "8j", 0.0222, 0.2527, 0.693]], "relaxed_in": "r²SCAN", "starting_structure": "a calculated one from the Alexandria database"}, "values": {"mean_charges_e": {"Rb": 0.91, "Pd": 1.3, "Ru": 2.13, "O": -0.81}, "mean_basin_volumes_Å3": {"Rb": 26.0, "Pd": 12.6, "Ru": 12.5, "O": 15.5}}, "ground_state": {"method": "r²SCAN", "program": "our DFT code", "energy_above_hull_meV_per_atom": 88, "magnetic_order": "antiferromagnetic"}, "notes_on_the_results": {"notes": ["The remaining notes are on the crystal's structure and ground state.", "Without a U, the gap in r²SCAN of a compound with moments on an open d shell can be several times too narrow.", "The ground state leaves out spin–orbit coupling, which is strong on Ru, and can change or remove the moments, and with them the order and any gap."]}, "run_times": {"this_property": ["Our DFT code, r²SCAN single point with Bader charges (24 atoms, 120 k-points, spin-polarised): 42 s on 16 vCPUs (Intel Xeon)."]}}